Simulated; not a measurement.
{"formula": "CsMnF4", "space_group": "P4/n", "property": "magnetocrystalline anisotropy and orbital moments", "method": {"name": "r²SCAN with spin–orbit coupling, in the projected form, by second variation, without the spins' canting", "program": "dft", "known_error": "Our tests hardly cover such a crystal, and so don't give its error. r²SCAN has no unique form for spins that can tilt. On 60 random magnets with small cells, in the DFT code but with older PAW data and coarser k-meshes, the spin–orbit part in its multicollinear form, which we trust less, differed from the projected form's by a median of 21%, and had the other sign for 6."}, "notes": ["These values belong to the calculated collinear order, which may well not be the real one, and another order would have others.", "None of the insulators with first-row d³ or high-spin d⁵ ions that we set against measurement had a measured anisotropy over 0.3 meV per magnetic atom. Where the calculated one was larger, PBE and r²SCAN have differed by as much as a factor of two or three.", "The anisotropy is for 0 K, and includes the dipolar energy. We haven't tested the orbital moments against measurements.", "An element's sites are numbered as they come in the structure.", "The remaining notes are on the crystal's structure and ground state.", "In our tests on five chlorides and bromides, the gap in r²SCAN with a U was up to 1.5 eV too narrow. We have tested no fluoride, whose gap may be several eV too narrow.", "r²SCAN+U can choose the wrong magnetic order, or give one to a crystal that really has none."], "caution": "Some of these results are doubtful; see the notes after them.", "values": {"anisotropy_constant_MJ_per_m3": -0.69, "anisotropy_energy_meV_per_magnetic_atom": -0.44, "easy_plane_at_right_angles_to": "c", "direction_is_clear_of_the_known_error": null, "field_that_turns_it_out_of_the_plane_T": 3.8, "spin_magnetisation_T": 0.46, "orbital_moments_μB": {"spins along c": {"Mn": -0.004}, "spins along a": {"Mn": -0.015}}}, "structure": {"origin_choice": 2, "cell": {"a": 7.973, "c": 6.333}, "sites": [["Cs", "2a", 0.25, 0.75, 0], ["Cs", "2c", 0.25, 0.25, 0.0574], ["Mn", "4e", 0, 0, 0.5], ["F", "8g", 0.0033, 0.7324, 0.5517], ["F", "8g", 0.0253, 0.4653, 0.784]], "relaxed_in": "r²SCAN+U (U = 1.7 eV on Mn)", "starting_structure": "a calculated one from the Materials Project"}, "ground_state": {"method": "r²SCAN+U", "program": "dft", "energy_above_hull_meV_per_atom": 0, "magnetic_order": "ferromagnetic", "kind_of_order_is_decided_in_this_method": false}, "notes_on_the_results": {"notes": ["These values may be far off, even in sign, since it is an insulator whose Mn has 4 of one spin's d orbitals, and none of the other's, over 80% full.", "Spin–orbit coupling is added to the collinear state by second variation. In r²SCAN the spin moments within atomic spheres are Mn 3.25, F1 0.05 μB. This calculation leaves out the U, so its moments and gap differ from the ground state's. Without spin–orbit coupling, and on a rough k-mesh, the gap is about 1.6 eV.", "The spins come out lying in the plane at right angles to c. Along c they cost 0.44 meV per magnetic atom more, so K = −0.69 MJ/m³.", "In meV per magnetic atom, the energy along a less that along c is made of −0.399 from spin–orbit coupling in second variation and −0.037 from the dipolar fields between the atoms (without a sample's shape). Half the change in each element's spin–orbit energy is Cs +0.002, Mn −0.417, F +0.015. That splits what two elements cause together equally between them, and would add up to the first part if second order were exact.", "Orbital moments are means over a site's atoms, projected on orthogonalised (Löwdin) atomic orbitals, in second variation, and positive where parallel to the atom's spin.", "As a magnet it has no easy axis, and so no magnetic hardness.", "The dipolar part is summed over the spin density of the run without spin–orbit coupling. It leaves out each atom's field on itself, taking an atom to be all the points that lie nearest to it. With touching spheres as the atoms, it would be −0.054 meV per magnetic atom, in place of −0.037.", "In its projected form, r²SCAN sees the spin density only along the direction that is being tested, so a tilt of the spins away from that direction has no exchange field. Symmetry lets the spins cant when they lie along some of these directions. The projected form leaves out the energy of that canting, which can exceed the whole anisotropy, and reverse its sign. Second variation in the multicollinear form, which includes canting but can also give an ion a false anisotropy, above all one of spin ½, would make the whole energy along a less that along c −0.43 meV per magnetic atom, in place of −0.44.", "The finest k-mesh has 288 points, with a smearing of 0.05 eV. The directions are compared by their free energies at that smearing. The PAW data and the cutoff, of 627 eV, are the defaults of the DFT code.", "The remaining notes are on the crystal's structure and ground state.", "The magnetic order is undecided, since the lowest states are too close to rank with confidence.", "The gap depends on the order: in r²SCAN+U and on the same k-points, another state, with opposed spins and no net moment, has a gap that is 0.09 eV wider."]}, "run_times": {"this_property": ["r²SCAN single point (24 atoms, 36 k-points, spin-polarised): 33 s on 4 vCPUs (Intel Xeon).", "NumPy and SciPy, dipolar sum over the spin density: 42 s on 4 vCPUs (Intel Xeon).", "r²SCAN single point with force-theorem magnetic anisotropy, continued from the converged state, 2 runs (24 atoms, 36 k-points, 288-point k-mesh for the non-self-consistent bands, spin-polarised): 5.2 to 7.8 min each on 4 vCPUs (Intel Xeon).", "Together these used 57 vCPU-minutes."]}}